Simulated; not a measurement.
{"subject": "Segregation of Ru to the coincidence interface of Mo(110) with Si-terminated 3C-SiC(111)", "series": ["Guests at the coincidence interface of Mo(110) with Si-terminated 3C-SiC(111), in which the guest changes", "Ru at the interfaces of Mo (bcc), in which the other material or the faces that meet changes"], "method": "Plane-wave PAW r²SCAN, at a cutoff of 450 eV, with no spin–orbit coupling, zero-point energy or entropy. The periodic cell has 150 sites and one guest for every 0.84 nm² of the interface, 8.2 Å from its images. Its size is fixed, and its second interface, whose atoms are held, is 13.0 Å away across the Mo. The learned potential PET-MAD proposed forms at the interface from 26 starts. r²SCAN relaxed 9 of those forms, mostly the likeliest to be lowest. The perfect crystal, in a cell of 128 sites, was searched likewise. The starts had the guest both on sites and in holes, and an atom that it replaces goes to the perfect crystal. A guest beside a vacancy wasn't tried, and a large one may lie lower there. Nor was it tried on the sites of the SiC or inside that, where it may lie lower. Relaxations ran to 0.015 eV/Å, looser than the program's default, on 5 k-points with a Gaussian smearing of 0.25 eV. Each energy is a single point on 30 k-points, at a smearing of 0.15 eV, with a search for lower electronic states, extrapolated to no smearing. In those the program solves a few k-points and interpolates to the rest, which isn't its default, and the search's trials take a coarser mesh. The other cells' meshes are about as dense. The other methods are such single points on r²SCAN's lowest structures, scaled to their own volume of Mo: PBEsol (390 eV, lengths × 0.9932) and RPBE (390 eV, lengths × 1.008). Neighbours are an element's atoms up to 1.25 times as far as its nearest. A segregation energy is a form's energy less that of the guest's lowest form in the perfect crystal, so a negative one means that the interface binds it. Whether the guest would dissolve or precipitate isn't tested.", "known_errors": "In our tests on 6 cases at interfaces, twice the area moved the lowest segregation energy by 0.04 eV on average (8% of the mean size, and at most 0.11 eV), and the change in the work of separation by 0.07 eV on average (8% of the mean size, and at most 0.18 eV). Harder searches on other potentials found a form over 0.05 eV lower, in the bulk or at the interface, in none of 20 random cases, and on the faces in 4 of 20. None of those tests had a compound wire or SiO2. ", "lab_check": "Too few measurements could be compared to pass or fail our segregation energies at interfaces. Against the only one, a loosely measured enthalpy at Al's interface with Al₂O₃, r²SCAN bound the guest too weakly, by 57% of the measured size.", "clean_interface": {"method": "r²SCAN", "surface_cells_of_wire_and_partner": [6, 5], "angle_between_their_shortest_lattice_vectors_deg": 19.5, "wire_strain_percent": 0, "partner_principal_strains_percent": [2.3, 0.2], "wire_thickness_A": 13.0, "partner_thickness_A": 10.2, "wire_atoms_in_a_full_layer": 12, "wire_atoms_added_at_the_interface": -2, "wires_outer_layers": [{"atoms": 10, "spacing_from_the_partners_first_layer_A": 1.9}], "pairs_across_the_interface": {"Mo-C": {"shortest_A": 2.52, "within_2.76_A": {"pairs_per_nm2": 11.9, "mean_A": 2.53}}, "Mo-Si": {"shortest_A": 2.52, "within_3.18_A": {"pairs_per_nm2": 35.6, "mean_A": 2.62}}}, "work_of_separation_J_m2": 4.15, "parted_face": "The faces keep the interface's own arrangement or number of atoms, so they aren't both perfect.", "work_of_adhesion_against_a_perfect_face_J_m2": 3.71, "work_of_parting_one_layer_within_the_wire_J_m2": 5.89, "found_by": "learned potentials' searches over translations and the number of the wire's atoms, with the lowest forms relaxed in r²SCAN. The orientation and termination were chosen, and the interface was kept sharp."}, "in_the_perfect_crystal": [{"form": "in place of Mo", "r²SCAN": {"site_without_the_guest": {"neighbours": "14 Mo at a mean 2.91 Å", "Voronoi_volume_A3": 15.6}, "guest_to_neighbours_A": {"Mo": [2.74, 2.74, 2.74, 2.74, 2.74, 2.74, 2.74, 2.74, 3.12, 3.12, 3.12, 3.12, 3.12, 3.12]}, "guest_Voronoi_volume_A3": 15.7, "largest_move_of_the_host_A": 0.03, "guest_Bader_charge_e": -0.86, "guest_Hirshfeld_moment_muB": 0.0}, "PBEsol": {"guest_Hirshfeld_moment_muB": 0.0}, "RPBE": {"guest_Hirshfeld_moment_muB": 0.0}}], "at_the_interface": [{"form": "in place of Mo, 0.9 Å from the plane", "such_places_per_nm2": 2.37, "r²SCAN": {"site_without_the_guest": {"neighbours": "5 Mo at a mean 2.85 Å, 3 Si at a mean 2.63 Å and 1 C at a mean 2.53 Å", "Voronoi_volume_A3": 16.7}, "guest_to_neighbours_A": {"Mo": [2.4, 2.8], "Si": [2.49, 2.54, 2.61], "C": [2.53]}, "guest_Voronoi_volume_A3": 16.3, "largest_move_of_the_host_A": 0.08, "guest_Bader_charge_e": -0.59, "guest_Hirshfeld_moment_muB": 0.0, "segregation_energy_eV": -0.71}, "PBEsol": {"guest_Hirshfeld_moment_muB": 0.0}, "RPBE": {"guest_Hirshfeld_moment_muB": 0.0}}, {"form": "in place of Mo, 0.9 Å from the plane", "such_places_per_nm2": 2.37, "r²SCAN": {"site_without_the_guest": {"neighbours": "3 Mo at a mean 2.71 Å, 1 C at a mean 2.53 Å and 3 Si at a mean 2.62 Å", "Voronoi_volume_A3": 16.5}, "guest_to_neighbours_A": {"Mo": [2.43, 2.81, 3.02, 3.03], "Si": [2.5, 2.53, 2.57], "C": [2.52]}, "guest_Voronoi_volume_A3": 16.1, "largest_move_of_the_host_A": 0.08, "guest_Bader_charge_e": -0.6, "guest_Hirshfeld_moment_muB": 0.0, "segregation_energy_eV": -0.71}}, {"form": "in place of Mo, 0.9 Å from the plane (the roomiest site)", "such_places_per_nm2": 2.37, "r²SCAN": {"site_without_the_guest": {"neighbours": "1 C at a mean 2.52 Å, 3 Si at a mean 2.62 Å and 8 Mo at a mean 3.00 Å", "Voronoi_volume_A3": 16.7}, "guest_to_neighbours_A": {"C": [2.42], "Si": [2.46, 2.48, 2.52], "Mo": [2.66, 2.71, 2.98, 3.01, 3.09, 3.13, 3.19, 3.2]}, "guest_Voronoi_volume_A3": 16.1, "largest_move_of_the_host_A": 0.08, "guest_Bader_charge_e": -0.63, "guest_Hirshfeld_moment_muB": 0.0, "segregation_energy_eV": -0.69}}, {"form": "in place of Mo, 3.2 Å from the plane", "such_places_per_nm2": 2.37, "r²SCAN": {"site_without_the_guest": {"neighbours": "7 Mo at a mean 2.69 Å", "Voronoi_volume_A3": 16.3}, "guest_to_neighbours_A": {"Mo": [2.4, 2.63, 2.67, 2.68, 2.7, 2.76, 2.8]}, "guest_Voronoi_volume_A3": 15.8, "largest_move_of_the_host_A": 0.12, "guest_Bader_charge_e": -0.85, "guest_Hirshfeld_moment_muB": 0.0, "segregation_energy_eV": -0.64}}, {"form": "in place of Mo, 3.2 Å from the plane", "such_places_per_nm2": 2.37, "r²SCAN": {"site_without_the_guest": {"neighbours": "7 Mo at a mean 2.70 Å", "Voronoi_volume_A3": 16.1}, "guest_to_neighbours_A": {"Mo": [2.42, 2.64, 2.68, 2.69, 2.73, 2.76, 2.84]}, "guest_Voronoi_volume_A3": 15.8, "largest_move_of_the_host_A": 0.13, "guest_Bader_charge_e": -0.82, "guest_Hirshfeld_moment_muB": 0.0, "segregation_energy_eV": -0.52}}, {"form": "in place of Mo, 3.2 Å from the plane (the tightest site)", "such_places_per_nm2": 2.37, "r²SCAN": {"site_without_the_guest": {"neighbours": "13 Mo at a mean 2.90 Å", "Voronoi_volume_A3": 15.9}, "guest_to_neighbours_A": {"Mo": [2.63, 2.66, 2.66, 2.66, 2.71, 2.74, 2.81, 2.93, 3.03, 3.07, 3.12, 3.17, 3.24]}, "guest_Voronoi_volume_A3": 15.7, "largest_move_of_the_host_A": 0.06, "guest_Bader_charge_e": -0.84, "guest_Hirshfeld_moment_muB": 0.0, "segregation_energy_eV": -0.45}}], "lowest_form": {"segregation_energy_eV": {"r²SCAN": -0.71, "PBEsol": -0.67, "RPBE": -0.68}, "agreement": "The methods agree on the sign. In r²SCAN, PBEsol and RPBE the interface binds the guest. They span 0.04 eV, or 6% of the largest."}, "cohesion": {"method": "The cell is parted between its two materials by 13 Å of vacuum, with a dipole correction, and relaxed. The change in the work of separation is the guest's energy on the faces less that in its lowest form at the interface (Rice and Wang's measure), so a positive one strengthens it and a negative one embrittles it. This is ideal brittle parting, with no plasticity, and it matters only as far as the guest gathers there. r²SCAN relaxed 7 of the potential's forms on the faces. Some places that would also draw an added Mo atom out of the perfect crystal aren't counted for an added guest. The two materials stay joined at the cell's second interface.", "lab_check": "This sort missed its lab check, of the sign of a guest's effect on adhesion. With the guest in the lowest form that counted on either face, r²SCAN (in some cases r²SCAN+rVV10) had the right sign in 12 of 13 cases where it lowers a measured adhesion, and in 6 of 11 where it raises one (3 of 11 before we found values on oxides' faces unsound, and stopped counting them). With the guest kept on the wire's face those were 9 of 13 and 9 of 11. Most of the measurements are loose, and a bare face can be far more reactive than a real one.", "doubts": ["Some of these results are doubtful; see the notes after them."], "with_the_guest_on_the_face_of_the_wire": {"form": "in place of Mo, 0.2 Å beneath the outermost plane of the face of Mo", "r²SCAN": {"site_without_the_guest": {"neighbours": "9 Mo at a mean 2.83 Å"}, "guest_to_neighbours_A": {"Mo": [2.53, 2.54, 2.74, 2.77, 2.81, 2.81, 2.93, 2.99, 3.03]}, "largest_move_of_the_host_A": 0.05, "guest_Bader_charge_e": -0.91, "guest_Hirshfeld_moment_muB": 0.0, "change_in_work_function_eV": -0.03, "segregation_energy_eV": -0.92}, "PBEsol": {"guest_Hirshfeld_moment_muB": 0.0}, "RPBE": {"guest_Hirshfeld_moment_muB": 0.0}, "change_in_work_of_separation_eV_per_guest": {"r²SCAN": -0.21, "PBEsol": -0.16, "RPBE": -0.21}, "at_this_coverage": {"r²SCAN": {"J_m2": -0.04, "percent_of_the_clean_work": -1.0}}, "agreement": "The methods agree on the sign. In r²SCAN, PBEsol and RPBE it lowers the work of separation of the interface. They span 0.05 eV, or 24% of the largest."}, "with_the_guest_on_the_face_of_the_other_material": {"form": "added, 1.5 Å beyond the outermost plane of the face of SiC", "r²SCAN": {"guest_to_neighbours_A": {"C": [2.3], "Si": [2.32, 2.32, 2.33]}, "largest_move_of_the_host_A": 0.19, "guest_Bader_charge_e": -0.81, "guest_Hirshfeld_moment_muB": 0.85, "change_in_work_function_eV": -0.46, "segregation_energy_eV": -0.43}, "PBEsol": {"guest_Hirshfeld_moment_muB": 0.73}, "RPBE": {"guest_Hirshfeld_moment_muB": 0.76}, "change_in_work_of_separation_eV_per_guest": {"r²SCAN": 0.29, "PBEsol": 0.31, "RPBE": 0.04}, "at_this_coverage": {"r²SCAN": {"J_m2": 0.06, "percent_of_the_clean_work": 1.3}}, "agreement": "In r²SCAN and PBEsol it raises the work of this parting, which isn't the easiest. In RPBE the value is within 0.05 eV of zero. They span 0.27 eV, or 87% of the largest."}, "notes_on_the_results": {"doubts": ["In r²SCAN, PBEsol and RPBE, on the faces, the cell without the guest is magnetic, and the guest can change its moments."]}}, "structure": {"about": "The lowest form at the interface, relaxed in r²SCAN, in Å, from the guest outwards. The interface is normal to z.", "cell": [[-2.729, 7.718, 0.0], [-10.914, 0.0, 0.0], [0.109, -0.55, 23.147]], "atoms": "Ru 0.00 0.00 0.00; Mo -0.67 0.49 -2.25; Si 1.67 0.09 1.84; C -0.11 0.08 2.53; Si -1.02 -1.43 1.83; Si -1.01 1.58 1.81; Mo 2.41 -1.42 -0.06; Mo -0.29 -3.03 -0.10; Mo 0.40 -2.07 -2.29; Mo 2.09 0.42 -2.28; Mo 2.70 1.64 -0.08; Mo -0.12 3.20 -0.07; Mo -2.90 -1.37 -0.07; Mo -2.76 1.68 -0.08; C 2.59 -1.46 2.45; C -0.13 -3.00 2.45; Si 1.66 -3.01 1.82; C 2.61 1.62 2.43; Mo -2.33 -2.21 -2.31; C -0.12 3.16 2.43; Mo 1.29 3.02 -2.29; Si 1.68 3.16 1.82; C -2.84 -1.45 2.46; Mo -1.50 3.02 -2.27; C -2.84 1.63 2.44; Mo -3.36 0.45 -2.27; Si -3.75 0.10 1.86; Si -0.10 0.08 4.38; Mo 3.15 -2.20 -2.29; Mo 1.24 -0.83 -4.53; Mo -1.50 -0.81 -4.53; Mo 0.31 1.75 -4.53; Si 4.39 -1.46 1.80; Si 4.43 1.62 1.81; Si -3.78 -2.98 1.81; C 0.82 -1.47 4.96; Si -3.77 3.17 1.83; Si 2.62 -1.47 4.34; Si -0.11 -3.00 4.34; C 0.81 1.63 4.96; C -1.92 0.09 4.95; Si 2.62 1.62 4.33; Mo 4.77 0.52 -2.33; Mo -5.36 -0.07 -0.08; Si -0.11 3.16 4.33; Si -2.83 -1.46 4.35; Mo -2.41 1.75 -4.54; Si -2.83 1.63 4.34; Mo 3.95 3.04 -2.27; Mo -4.18 3.01 -2.29; Mo -0.56 -3.41 -4.54; Mo 3.03 1.75 -4.54; C 5.33 0.08 2.44; Mo 5.22 -3.06 -0.09; Mo 2.15 -3.41 -4.53; C 3.54 0.09 4.93; Mo 3.96 -0.82 -4.55; C -1.92 -3.01 4.94; C -1.92 3.17 4.95; Mo -4.21 -0.83 -4.54; Mo -5.59 3.23 -0.08; Mo -3.31 -3.41 -4.54; C 5.33 -3.00 2.43; Mo 5.85 -2.05 -2.28; C 3.54 -3.01 4.93; Mo -0.59 0.45 -6.74; C 3.54 3.17 4.94; C -5.58 3.17 2.43; Si 5.35 0.08 4.34; C -4.64 -1.47 4.94; C -4.65 1.62 4.94; Si 0.82 -1.47 6.86; Mo 0.32 -2.10 -6.74; Mo -5.14 1.75 -4.55; Si 0.82 1.63 6.86; Mo 2.13 0.46 -6.76; Si -1.91 0.08 6.85; Mo -2.39 -2.12 -6.76; Mo 4.90 -3.41 -4.55; Si 5.35 -3.01 4.33; Mo 1.23 3.03 -6.76; Mo -3.32 0.46 -6.76; Mo -1.49 3.03 -6.77; C -1.00 -1.47 7.42; C 1.75 0.09 7.45; Si 3.55 0.08 6.84; Si -1.91 -3.01 6.84; Mo 3.06 -2.12 -6.76; C -1.00 1.64 7.48; Si -5.57 3.17 4.33; Si -1.91 3.17 6.86; C 1.76 -3.01 7.47; Si 3.55 -3.01 6.84; C 1.73 3.16 7.47; C -3.71 0.08 7.45; Mo 4.87 0.46 -6.74; Si 3.55 3.17 6.86; Si -4.64 -1.47 6.85; Mo 3.97 3.03 -6.77; Si -4.64 1.63 6.85; Mo -4.22 3.03 -6.76; C 4.46 -1.47 7.41; C 4.45 1.64 7.47; C -3.70 -3.01 7.46; C -3.73 3.16 7.47; Mo 1.25 -0.82 -8.97; Mo 5.78 -2.10 -6.75; Mo -1.51 -0.84 -8.98; Mo 0.34 1.76 -9.01; Mo -2.39 1.74 -8.97; Si -0.98 -1.46 9.32; Si 1.72 0.07 9.34; Si -0.97 1.60 9.40; Mo 3.07 1.74 -8.97; Mo -0.61 -3.41 -9.02; Mo 2.13 -3.39 -8.98; Mo 3.94 -0.84 -8.98; C -0.07 0.06 9.85; Mo -4.21 -0.82 -8.97; Si 1.74 -2.98 9.39; Si -3.74 0.07 9.34; Si 1.76 3.18 9.38; Mo -3.33 -3.39 -8.98; C -0.07 -2.99 9.88; C 2.69 -1.45 9.97; Si 4.48 -1.46 9.32; C -2.77 -1.45 9.97; Mo -5.11 1.76 -9.01; Si -3.72 -2.98 9.39; Si 4.49 1.60 9.40; C -0.05 3.18 10.07; C 2.64 1.62 10.10; Si -3.70 3.18 9.38; C -2.82 1.62 10.10; Mo 4.85 -3.41 -9.02; Mo -0.53 0.47 -11.16; C 5.39 0.06 9.85; Mo 0.24 -2.12 -11.15; Mo 2.24 0.48 -11.22; Mo 1.22 3.02 -11.15; C 5.39 -2.99 9.88; Mo -3.22 0.48 -11.22; Mo -1.48 3.03 -11.20; Mo -2.51 -2.10 -11.26; Mo 2.95 -2.10 -11.26; C -5.51 3.18 10.07; Mo 4.93 0.47 -11.16; Mo 3.98 3.03 -11.20; Mo -4.24 3.02 -11.15; Mo 5.70 -2.12 -11.15"}, "run_times": ["relaxations with the learned potential PET-MAD, which propose the guest's sites, 3 runs (128 to 150 atoms): 105 to 114 s each on 16 vCPUs (AMD EPYC, Intel Xeon).", "r²SCAN relaxation, 16 runs (128 to 151 atoms): 177 to 1,382 s each on 8 vCPUs (AMD EPYC, AMD EPYC 9755, Intel Xeon).", "r²SCAN single point, with a search for lower electronic states, in the DFT code, 8 runs (128 to 150 atoms): 340 to 1,608 s each on 16 vCPUs (AMD EPYC, Intel Xeon).", "r²SCAN single point, with a search for lower electronic states, in the DFT code, 3 runs (128 to 150 atoms): 47 to 99 s each on one H200.", "PBEsol stresses of the perfect crystal, for its lattice, in the DFT code (1 atoms): 5 s on 16 vCPUs (AMD EPYC).", "PBEsol single point, with a search for lower electronic states, in the DFT code, 2 runs (128 to 150 atoms): 300 to 368 s each on 16 vCPUs (AMD EPYC, Intel Xeon).", "PBEsol single point, with a search for lower electronic states, in the DFT code, 3 runs (128 to 150 atoms): 18 to 75 s each on one H200.", "RPBE stresses of the perfect crystal, for its lattice, in the DFT code (1 atoms): 4 s on 16 vCPUs (AMD EPYC).", "RPBE single point, with a search for lower electronic states, in the DFT code, 2 runs (128 to 150 atoms): 366 to 556 s each on 16 vCPUs (AMD EPYC, Intel Xeon).", "RPBE single point, with a search for lower electronic states, in the DFT code, 3 runs (128 to 150 atoms): 19 to 63 s each on one H200.", "r²SCAN relaxation, 2 runs (150 atoms): 17 to 28 s each on one H200.", "r²SCAN relaxation, 3 runs (150 to 151 atoms): 587 to 2,040 s each on 16 vCPUs (AMD EPYC, Intel Xeon).", "r²SCAN relaxation, 8 runs (150 to 151 atoms): 18 to 31 s each on one H100.", "r²SCAN single point, with a search for lower electronic states, in the DFT code, 6 runs (150 to 151 atoms): 69 to 82 s each on one H100.", "PBEsol single point, with a search for lower electronic states, in the DFT code, 3 runs (150 to 151 atoms): 41 to 56 s each on one H100.", "RPBE single point, with a search for lower electronic states, in the DFT code, 3 runs (150 to 151 atoms): 41 to 60 s each on one H100."]}